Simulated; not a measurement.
{"formula": "WPt2Si3", "space_group": "Pmc2_1", "property": "relaxed structure and formation energy", "method": {"name": "r²SCAN", "program": "our DFT code", "known_error": "On alloys and other crystals with few anions or none in our tests, it missed measured formation enthalpies by 0.05 eV per atom and volumes by 1.5% on average. Its competing phases and elements may have used any of our builds. Put on one zero, their energies agreed within 0.13 meV per atom in nine of ten, but about one magnetic run in fifty ended in another state."}, "notes": ["A learned potential took the relaxation's first steps, and DFT finished it. No distortion of lower symmetry was looked for, except any that an order of spins or orbitals brings, so the crystal may be unstable against one.", "The values with spin–orbit coupling rest on a further run, with no atom moved. All the others leave it out. In our tests on six compounds, our DFT code and VASP differed by 0.01 eV per atom on average in the coupling's effect on the formation energy.", "The hull is built from a list of measured and predicted phases of these elements, in the same method. Most of those were relaxed by a learned potential and then loosely by DFT, which in a few left the potential's cell as it was.", "In our tests the cohesive energies of 22 transition metals missed by 0.4 eV per atom on average, and a compound carries its elements' errors in proportion.", "The states at the Fermi level are averaged over about 0.1 eV.", "A label such as Pt1 counts that element's sites, in the structure's order.", "The formation energy is relative to bcc W, fcc Pt and diamond Si.", "Our list of phases has no other structure of this formula, so none was compared."], "structure": {"cell": {"a": 3.498, "b": 9.19, "c": 5.503}, "sites": [["W", "2a", 0, 0.105, 0], ["Pt", "2a", 0, 0.2143, 0.4995], ["Pt", "2b", 0.5, 0.4699, 0.4985], ["Si", "2a", 0, 0.3735, 0.8435], ["Si", "2b", 0.5, 0.0659, 0.6727], ["Si", "2b", 0.5, 0.2791, 0.1816]], "relaxed_in": "r²SCAN", "before_relaxation": {"source": "a calculated one from the Open Quantum Materials Database", "space_group": "Pmc2_1", "cell": {"a": 3.526, "b": 9.23, "c": 5.534}, "sites": [["W", "2a", 0, 0.1051, 0], ["Pt", "2a", 0, 0.2139, 0.4983], ["Pt", "2b", 0.5, 0.4689, 0.5007], ["Si", "2a", 0, 0.3746, 0.8434], ["Si", "2b", 0.5, 0.066, 0.6727], ["Si", "2b", 0.5, 0.2782, 0.1818]]}}, "values": {"formation_energy_eV_per_atom": -0.552, "energy_above_hull_meV_per_atom": 0, "cohesive_energy_eV_per_atom": 6.11, "band_gap_eV": 0.0, "states_at_fermi_level_per_eV_per_atom": 0.17, "unenhanced_sommerfeld_coefficient_mJ_per_K2_per_mol_of_atoms": 0.39, "density_g_per_cm3": 12.36, "volume_Å3_per_atom": 14.74, "magnetic_order": "none", "formation_energy_with_spin_orbit_eV_per_atom": -0.523, "band_gap_with_spin_orbit_eV": 0.0, "states_at_fermi_level_with_spin_orbit_per_eV_per_atom": 0.17, "dimensions_of_bonding": 3, "is_polar": true, "nearest_neighbours_Å": {"Pt–Si": 2.39, "W–Si": 2.54}, "neighbours": {"W": "7 Si (4 at 2.54, 2 at 2.57 and 1 at 2.61 Å), 3 Pt at 2.93 Å and 2 W at 3.36 Å", "Pt1": "5 Si (1 at 2.39, 2 at 2.41 and 2 at 2.54 Å), 3 W at 2.93 Å and 2 Pt at 2.93 Å", "Pt2": "6 Si at 2.42 to 2.73 Å and 4 Pt (2 at 2.81 and 2 at 2.93 Å)", "Si1": "5 Pt (1 at 2.39, 2 at 2.42 and 2 at 2.73 Å), 1 W at 2.61 Å and 2 Si at 2.70 Å", "Si2": "2 Pt at 2.41 Å and 4 W at 2.54 Å", "Si3": "4 Pt (1 at 2.47, 1 at 2.52 and 2 at 2.54 Å), 2 W at 2.57 Å and 2 Si at 2.70 Å"}, "lowest_mixture_of_other_formulas": [{"formula": "Pt6Si5", "space_group": "P2_1/m", "share_of_atoms": 0.611, "formation_energy_eV_per_atom": -0.713, "structure_is_from": "the Materials Project"}, {"formula": "W3Si4", "space_group": "I4/mmm", "share_of_atoms": 0.389, "formation_energy_eV_per_atom": -0.27, "structure_is_from": "Alexandria"}], "energy_above_that_mixture_meV_per_atom": -12}, "notes_on_the_results": {"notes": ["The relaxed crystal is itself among the listed phases, one built by analogy with a form of MoPt₂Si₃.", "No lower state came from starting with parallel spins."]}, "run_times": {"relaxation_and_ground_state": ["The learned potential PET-MAD, first guess at the structure, which DFT may not use (12 atoms): 17 s on 4 vCPUs (AMD EPYC).", "Our DFT code, r²SCAN single point, 5 runs (12 atoms): from 27 s (60 k-points, spin-polarised) to 76 s (504 k-points) on 4 vCPUs (Intel Xeon), summing to 3.8 min.", "Our DFT code, r²SCAN relaxation (12 atoms, 210 k-points, 6 steps): 24 s on 16 vCPUs (Intel Xeon).", "Our DFT code, r²SCAN single point with band energies (12 atoms, 240 k-points, bands at 240 k-points): 10 s on 16 vCPUs (AMD EPYC).", "Our DFT code, r²SCAN single point with density of states (12 atoms, 162 k-points, 1,296-point k-mesh for the density of states): 16 s on 16 vCPUs (Intel Xeon).", "Our DFT code, r²SCAN+SOC single point with density of states (12 atoms, 162 k-points, 1,296-point k-mesh for the density of states): 82 s on 16 vCPUs (Intel Xeon).", "Together these used 51 vCPU-minutes."]}}